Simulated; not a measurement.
{"formula": "CrPd9Bi2", "space_group": "P4/mmm", "property": "magnetic ground state among collinear orders", "method": {"name": "r²SCAN", "program": "dft", "known_error": "On metals of V to Ni other than oxides and halides in our tests, it told rightly whether a magnet has a net moment or is an antiferromagnet in 82 of 96, made strong magnets' net moments 14% too large on average, and gave moments to 13 of 22 that have no magnetic order. Its competing phases and elements may have used any of our builds. Put on one zero, their energies agreed within 0.13 meV per atom in nine of ten, but about one magnetic run in fifty ended in another state."}, "notes": ["The moments are spins alone, and a site's is that within a sphere whose radius is about 0.4 of its atom's shortest bond.", "The values with spin–orbit coupling rest on a further run, with no atom moved and the spins started along c. All the others leave it out.", "r²SCAN puts the magnetic metals Cr, Fe and Co too low in energy beside many of their compounds, so one that has been made can seem unstable, most of all where that element is among its competing phases.", "Plain r²SCAN's moments in the antiferromagnetic metals that we tested were about right where the measured ones are large, but 1 to 2 μB too high where those are about 2 μB or less. Plain r²SCAN also gives moments, small or large, to many metals that have no magnetic order."], "caution": "Some of these results are doubtful; see the notes after them.", "structure": {"cell": {"a": 4.032, "c": 12.119}, "sites": [["Cr", "1a", 0, 0, 0], ["Pd", "1c", 0.5, 0.5, 0], ["Pd", "2e", 0, 0.5, 0.5], ["Pd", "2h", 0.5, 0.5, 0.3324], ["Pd", "4i", 0, 0.5, 0.1558], ["Bi", "2g", 0, 0, 0.3225]], "relaxed_in": "r²SCAN", "starting_structure": "a calculated one from the Alexandria database"}, "values": {"magnetic_order": "antiferromagnetic", "kind_of_order_is_decided_in_this_method": true, "net_moment_μB_per_formula_unit": 0.0, "site_moments_μB": {"Cr": [3.52, -3.52]}, "with_spin_orbit": {"sizes_of_spin_moments_μB": {"Cr": 3.5}}, "without_it_on_the_same_k_points": {"sizes_of_spin_moments_μB": {"Cr": 3.51}}, "list_of_orders": [{"order": "the ground state's order (spins opposed in all of the Cr–Cr pairs at 4.03 Å and none at 12.11 Å)", "energy_meV_per_magnetic_atom": -36}, {"order": "spins opposed in all of the Cr–Cr pairs at 4.03 Å and all at 12.11 Å", "energy_meV_per_magnetic_atom": -32}, {"order": "parallel spins", "energy_meV_per_magnetic_atom": 0}, {"order": "spins opposed in none of the Cr–Cr pairs at 4.03 Å and all at 12.11 Å", "energy_meV_per_magnetic_atom": 13.0}]}, "ground_state": {"method": "r²SCAN", "program": "dft", "energy_above_hull_meV_per_atom": 10}, "notes_on_the_results": {"notes": ["By their coarse meshes of k-points, the list's energies can be several meV off.", "Spins are opposed in all of the Cr–Cr pairs at 4.03 Å and in none at 5.70 Å. The spins form alternating (110) layers, 2.9 Å apart.", "This is the lowest state found from six collinear starts. The list's distances and energies, per Cr, are from rougher runs with fewer k-points, on the structure relaxed from parallel spins. With the two compared states relaxed and with the full k-points, this state lies 37 meV per Cr below parallel spins. The list leaves out further states, from +14.6 up."]}}